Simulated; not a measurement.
{"formula": "FePd3", "space_group": "Imm2", "property": "relaxed structure and formation energy", "method": {"name": "r²SCAN", "program": "dft", "known_error": "On magnetic metals in our tests, it missed measured formation enthalpies by 0.08 eV per atom and volumes by 2% on average. Its competing phases and elements may have used any of our builds. Put on one zero, their energies agreed within 0.13 meV per atom in nine of ten, but about one magnetic run in fifty ended in another state."}, "notes": ["A learned potential took the relaxation's first steps, and DFT finished it. No distortion of lower symmetry was looked for, except any that an order of spins or orbitals brings, so the crystal may be unstable against one.", "The hull is built from a list of measured and predicted phases of these elements, in the same method. Most of those were relaxed by a learned potential and then loosely by DFT, which in a few left the potential's cell as it was.", "In our tests the cohesive energies of 22 transition metals missed by 0.4 eV per atom on average, and a compound carries its elements' errors in proportion.", "The states at the Fermi level are averaged over about 0.1 eV.", "A label such as Pd1 counts that element's sites, in the structure's order.", "The formation energy is relative to ferromagnetic bcc Fe and fcc Pd (ferromagnetic in r²SCAN, unlike the real metal; the moments lower that metal by about 10 meV per Pd atom).", "r²SCAN puts the magnetic metals Cr, Fe and Co too low in energy beside many of their compounds, so one that has been made can seem unstable, most of all where that element is among its competing phases. In our tests, the formation energies of CoSb, Co₂P, Zr₂Co, HfCo₂, FeGe, FeSi and Cr₃Si lay about 0.1 to 0.2 eV per atom above measured ones, but those of Pt's alloys with Cr or Fe (CrPt₃, FePt, FePt₃ and Fe₃Pt) lay about as far below.", "r²SCAN can give a metal moments that are too large, or that the real one lacks, and can choose the wrong order."], "values": {"formation_energy_eV_per_atom": -0.101, "energy_above_hull_meV_per_atom": 57, "cohesive_energy_eV_per_atom": 4.34, "band_gap_eV": 0.0, "states_at_fermi_level_per_eV_per_atom": 0.51, "unenhanced_sommerfeld_coefficient_mJ_per_K2_per_mol_of_atoms": 1.2, "density_g_per_cm3": 10.75, "volume_Å3_per_atom": 14.48, "magnetic_order": "ferromagnetic", "kind_of_order_is_decided_in_this_method": true, "net_moment_μB_per_formula_unit": 4.28, "dimensions_of_bonding": 3, "is_polar": true, "nearest_neighbours_Å": {"Fe–Pd": 2.58}, "neighbours": {"Fe": "10 Pd at 2.58 to 2.92 Å and 2 Fe at 2.82 Å [anticuboctahedron]", "Pd1": "4 Fe (2 at 2.62 and 2 at 2.81 Å) and 8 Pd (6 at 2.78 and 2 at 2.82 Å) [anticuboctahedron]", "Pd2": "3 Fe (2 at 2.58 and 1 at 2.92 Å) and 9 Pd (4 at 2.73, 3 at 2.78 and 2 at 2.82 Å) [anticuboctahedron]"}, "lowest_mixture_of_other_formulas": [{"formula": "Fe2Pd7", "space_group": "Fmmm", "share_of_atoms": 0.75, "formation_energy_eV_per_atom": -0.157, "structure_is_by_analogy": true}, {"formula": "FePd2", "space_group": "I4/mmm", "share_of_atoms": 0.25, "formation_energy_eV_per_atom": -0.161, "structure_is_from": "Alexandria"}], "energy_above_that_mixture_meV_per_atom": 57}, "measured": ["Measured on FePd3 (Pm-3m): Sommerfeld coefficient 8.17 mJ/(K²·mol of atoms) (atomically ordered alloy).", "Measured on FePd3 (Pm-3m): band gap 0 eV (a metal, no gap).", "Measured on FePd3 (Pm-3m): formation enthalpy -63.99 kJ/mol (high-temperature direct synthesis calorimetry).", "Measured on FePd3 (Pm-3m): formation enthalpy -63.99 kJ/mol, or -0.1658 eV/atom (high-temperature direct synthesis calorimetry).", "Measured on FePd3 (Cu3Au type, Pm-3m): saturation moment per atom 1 μB (approximate value).", "Measured on Pd3Fe (Cu3Au type, Pm-3m): saturation moment per atom 1.1 μB (polycrystal, atomically ordered, extrapolated to 0 K, magnetisation)."], "structure": {"cell": {"a": 2.819, "b": 8.86, "c": 4.639}, "sites": [["Fe", "2a", 0, 0, 0], ["Pd", "2b", 0, 0.5, 0.024], ["Pd", "4d", 0, 0.2651, 0.6254]], "relaxed_in": "r²SCAN", "before_relaxation": {"source": "a calculated one from the Alexandria database", "space_group": "Imm2", "cell": {"a": 2.782, "b": 8.98, "c": 4.733}, "sites": [["Fe", "2a", 0, 0, 0], ["Pd", "2b", 0, 0.5, 0.02], ["Pd", "4d", 0, 0.2618, 0.6444]]}}, "notes_on_the_results": {"notes": ["Another structure of this formula, one from the Materials Project in space group Pm-3m, lies 55 meV per atom below the crystal. That structure has a formation energy of −0.156 eV per atom and 14.4 Å³ per atom, and is listed with 4 atoms in its primitive cell. On its own mesh of k-points, that structure's gap is zero in r²SCAN. The Materials Project or the COD lists a sample in that space group."]}, "run_times": {"relaxation_and_ground_state": ["The learned potential PET-OMat, first guess at the structure, which DFT may not use (4 atoms): 8 s on 4 vCPUs (AMD EPYC).", "r²SCAN single point, 9 runs: from 8 s (4 atoms, 160 k-points, spin-polarised) to 26 s (8 atoms, 392 k-points, spin-polarised, light settings) on 4 vCPUs (AMD EPYC), summing to 2.5 min.", "r²SCAN single point, 8 runs (spin-polarised): from 13 s (8 atoms, 480 k-points, light settings) to 69 s (16 atoms, 256 k-points, light settings) on 16 vCPUs, summing to 4.7 min.", "r²SCAN relaxation, 4 runs (spin-polarised): from 22 s (4 atoms, 648 k-points, 9 steps) to 64 s (4 atoms, 3,645 k-points, 5 steps) on 16 vCPUs, summing to 2.5 min.", "r²SCAN single point with band energies (4 atoms, 3,645 k-points, bands at 588 k-points, spin-polarised): 32 s on 16 vCPUs (AMD EPYC).", "Together these used 2.2 vCPU-hours."]}}